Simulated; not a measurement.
{"formula": "Hg2CdSe3", "space_group": "Cc", "property": "Bader charges", "method": {"name": "r²SCAN+rVV10, with Bader's analysis of the density", "program": "our DFT code", "known_error": "In our tests on over 100 crystals, our DFT code's and VASP's mean charges of an element differed by 0.01 e in the median, and by about 0.3 e at most, in perchlorates, where our DFT code's match a calculation with all the electrons."}, "notes": ["Sites are numbered by element in the order of the structure's list, and are given only where an element's atoms differ by 0.05 e or more.", "A Bader charge is not an oxidation state: in a salt it's usually smaller, and in an alloy it also counts how the atoms share the space.", "Our own script averages the atoms' charges, and gives any maximum of the density on a bond between two like atoms of a non-metal or metalloid to those atoms.", "Electrons between the atoms, as in an electride, count as an atom's unless the density has a maximum there.", "The values leave out spin–orbit coupling."], "caution": "The crystal's structure or ground state is in some doubt; see the notes after the results.", "values": {"mean_charges_e": {"Hg": 0.43, "Cd": 0.8, "Se": -0.56}, "charges_of_unlike_sites_e": {"Se1": -0.53, "Se2": -0.62, "Se3": -0.53}, "mean_basin_volumes_Å3": {"Hg": 27.2, "Cd": 22.3, "Se": 32.0}}, "structure": {"cell": {"a": 7.507, "b": 13.003, "c": 7.514, "beta": 109.53}, "sites": [["Hg", "4a", 0.001, 0.0832, 0.0008], ["Hg", "4a", 0, 0.2505, 0.5], ["Cd", "4a", 0.5001, 0.0833, 0.4993], ["Se", "4a", 0.3737, 0.4163, 0.1246], ["Se", "4a", 0.377, 0.082, 0.1266], ["Se", "4a", 0.3762, 0.249, 0.6243]], "relaxed_in": "r²SCAN+rVV10", "starting_structure": "a calculated one from the Alexandria database"}, "ground_state": {"method": "r²SCAN+rVV10", "program": "our DFT code", "energy_above_hull_meV_per_atom": 20, "magnetic_order": "none"}, "notes_on_the_results": {"notes": ["The remaining notes are on the crystal's structure and ground state.", "The ground state's bands, in r²SCAN+rVV10, touch or overlap only slightly, and that functional can close a real gap."]}, "run_times": {"this_property": ["Our DFT code, r²SCAN+rVV10 single point with Bader charges (12 atoms, 294 k-points): 43 s on 16 vCPUs (AMD EPYC)."]}}